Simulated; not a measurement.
{"series": "The intrinsic stacking fault on (1 1 1) in fcc Cu with a guest on a twelfth of the sites of Cu", "what_changes": "the guest", "about": "These values are gathered from the members' own records, and the series may have further members that aren't given here. A pair of members is compared in the methods that have both. The methods disagree on it if two put it in opposite orders, each by more than any stated margin, and it's otherwise too close to tell if one is within that margin. Signs are counted likewise. A percentage is null where the mean size is within the margin. Agreement between methods doesn't show that they're right.", "quantities": [{"quantity": "the fault's energy, in mJ/m²", "methods_and_checks": ["r²SCAN relaxed a member in the DFT code, with plane waves and PAW, and any other functional is a single point on that structure, scaled to its own volume but for HSE06 and TASK. The changes from the pure host missed their check against six measured alloys, of Cu, Ag, Ni and Ge. All fell, as measured, but five fell too far, and the median error was 91% (19 mJ/m²). In Cu that can take the energy below zero, where the measured ones stay positive. The one semiconductor was GeSi, whose measured change is within its own error. Real alloys needn't be random."], "members": [{"member": "none", "r2SCAN": 48.1, "PBEsol": 46.1, "RPBE": 36.2}, {"member": "Mg", "note": "Its 3 quasirandom cells span 6.3 mJ/m².", "r2SCAN": 29.2, "PBEsol": 26.2, "RPBE": 23.0}, {"member": "Al", "note": "Its 3 quasirandom cells span 2.5 mJ/m².", "r2SCAN": 5.4, "PBEsol": 2.3, "RPBE": 6.1}, {"member": "Si", "note": "Its 3 quasirandom cells span 2.5 mJ/m².", "r2SCAN": -10.8, "PBEsol": -14.4, "RPBE": -5.5}, {"member": "Ti", "note": "Its 3 quasirandom cells span 22.0 mJ/m². For 16 of the structures r²SCAN's search found a state with moments on most atoms of an element, of up to 0.6 μB, and up to 1.9 meV an atom lower. The host isn't a magnet, so that was taken as the functional's error, and the state without spin is given. Other structures kept more local moments, so their energies may be too low against these. In RPBE a state with moments on most atoms of an element lay lower, and was set aside for the one without spin. r²SCAN gave atoms moments of up to 0.52 μB, though the host isn't a magnet. It tends to overstate metals' magnetism.", "r2SCAN": 33.6, "PBEsol": 31.0, "RPBE": 29.9}, {"member": "Ni", "note": "Its 3 quasirandom cells span 1.2 mJ/m².", "r2SCAN": 65.4, "PBEsol": 62.1, "RPBE": 52.7}, {"member": "Zn", "note": "Its 3 quasirandom cells span 0.2 mJ/m².", "r2SCAN": 28.8, "PBEsol": 24.3, "RPBE": 24.8}, {"member": "Ga", "note": "Its 3 quasirandom cells span 1.9 mJ/m².", "r2SCAN": 5.4, "PBEsol": 1.5, "RPBE": 6.1}, {"member": "Ge", "note": "Its 3 quasirandom cells span 1.2 mJ/m².", "r2SCAN": -7.5, "PBEsol": -11.5, "RPBE": -2.9}, {"member": "Pd", "note": "Its 3 quasirandom cells span 3.5 mJ/m².", "r2SCAN": 62.4, "PBEsol": 60.8, "RPBE": 50.2}, {"member": "Ag", "note": "Its 3 quasirandom cells span 3.0 mJ/m².", "r2SCAN": 45.4, "PBEsol": 44.9, "RPBE": 34.2}, {"member": "In", "note": "Its 3 quasirandom cells span 10.0 mJ/m².", "r2SCAN": 7.9, "PBEsol": 4.7, "RPBE": 7.4}, {"member": "Pt", "note": "Its 3 quasirandom cells span 4.5 mJ/m².", "r2SCAN": 64.4, "PBEsol": 61.1, "RPBE": 52.6}, {"member": "Au", "note": "Its 3 quasirandom cells span 3.2 mJ/m².", "r2SCAN": 49.3, "PBEsol": 47.6, "RPBE": 37.3}], "agreement": {"margin": 3.0, "all methods": {"on_each_member's_sign": {"agree": 11, "disagree": 0, "too_close_to_tell": 3}, "on_each_pair's_order": {"agree": 80, "disagree": 0, "too_close_to_tell": 11}}, "PBEsol against r2SCAN": {"on_each_member's_sign": {"agree": 12, "disagree": 0, "too_close_to_tell": 2}, "on_each_pair's_order": {"agree": 80, "disagree": 0, "too_close_to_tell": 11}, "mean_difference": -2.88, "mean_absolute_difference_as_percent_of_the_mean_size": 8.7, "mean_absolute_difference_in_changes_between_members_as_percent_of_their_mean_size": 4.0}, "RPBE against r2SCAN": {"on_each_member's_sign": {"agree": 13, "disagree": 0, "too_close_to_tell": 1}, "on_each_pair's_order": {"agree": 81, "disagree": 0, "too_close_to_tell": 10}, "mean_difference": -5.35, "mean_absolute_difference_as_percent_of_the_mean_size": 21.0, "mean_absolute_difference_in_changes_between_members_as_percent_of_their_mean_size": 24.6}}}]}